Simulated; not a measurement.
{"formula": "Be2SeS", "space_group": "I-42d", "property": "point defect", "of": {"defect": "Li on Be's site"}, "method": {"name": "HSE06 supercell at one k-point, with the atoms held where r²SCAN left them after a search in PBEsol, and corrected for its size", "program": "VASP 6.6.1, with our DFT code for the band gap and the permittivities, and pydefect 0.10.1 for the correction", "known_error": "Only two deep acceptors' levels were checked, which were 0.06 and 0.13 eV deeper than measured; it binds localised holes less deeply than our study in r²SCAN, by up to 2 eV in the widest gaps."}, "notes": ["Charges from +1 to −1 were calculated, in a supercell of 64 atoms whose images lie 10.0 Å apart. There, at one mean-value k-point, away from Γ, VASP relaxed nine defect structures with PBEsol, and then, with r²SCAN, the best at each charge that the defect held. A relaxation stops, often at its first step in the second functional, once it is predicted to gain under 4 meV more in the first or 8 meV in the second, and that gain is counted. One that runs out of steps may have up to 50 meV left. The size correction (after Kumagai and Oba) uses a static permittivity of 7.3.", "Only the nearest neighbours are listed, so longer bonds may be left out.", "The remaining notes are on the crystal's structure and ground state.", "The gap in r²SCAN is typically 20 to 30% too narrow, by our tests."], "caution": "Some of these results are doubtful; see the notes after them.", "structure": {"cell": {"a": 5.015, "c": 10.022}, "sites": [["Be", "8d", 0.268, 0.25, 0.125], ["Se", "4a", 0, 0, 0], ["S", "4b", 0, 0, 0.5]], "relaxed_in": "r²SCAN", "starting_structure": "a calculated one from the Alexandria database"}, "values": {"host_band_gap_eV": 3.7, "stable_charges": [0, -1], "further_charges_may_be_stable": true, "transition_levels": [{"charges": "0/-1", "above_valence_band_eV": null, "below_conduction_band_eV": null}]}, "ground_state": {"method": "r²SCAN", "program": "our DFT code", "energy_above_hull_meV_per_atom": 10, "magnetic_order": "none"}, "notes_on_the_results": {"notes": ["VASP then ran HSE06 on two of the defect's structures and on the perfect cell, with the atoms held. Those are the states that were stable in r²SCAN or might become so, and the hybrid hasn't tested any other charge. The valence-band top is the perfect cell's highest level, moved by r²SCAN's step from its k-point to the true top, and the gap of 3.7 eV is HSE06's by our DFT code.", "As the Fermi level rises through the gap, the defect's charge goes from 0 to −1. (0/−1) isn't settled: at a charge of 0, the study in r²SCAN, with self-interaction taken out, traps its hole, and the hybrid binds it less than that study does, and by under 0.6 eV if at all, on a structure from that study. It isn't known whether the defect can turn positive.", "Counting from the valence-band top, the study from r²SCAN's energies, in the same gap, has (0/−1) at 0.67 eV. That study's energy at a charge of 0 isn't plain r²SCAN's, whose self-interaction tends to spread a carrier. The trapped hole's energy is taken from its orbital, as calculated in the same structure without that carrier.", "At a charge of −1, it has 2 S at 2.27 Å and 2 Se at 2.36 Å, where Be had 2 S at 2.12 Å and 2 Se at 2.22 Å.", "With self-interaction taken out, the study in r²SCAN traps a hole 0.67 eV from the valence-band top, at a charge of 0. Methods can differ by half an eV or more on such a carrier, even on one structure.", "These further numbers aren't settled. A state at a charge of 0 isn't counted, since a carrier is bound less than in r²SCAN with its self-interaction taken out. If it is counted, then by HSE06's own states, at 0 and −1, (0/−1) lies 0.35 eV above the valence-band top. The energy of so spread a hole depends on the cell. At its one k-point, the perfect crystal's highest filled level lies 0.18 eV below the valence-band top, and the hole gains up to 0.13 eV by exchange with itself.", "No starting structure put a second hole into the first one's distortion, so a state with two may lie lower than any here, which would deepen its level or add one.", "HSE06 often makes so wide a gap too narrow, by a few tenths of an eV or, in the widest, by over 2 eV, so levels may lie further from one edge or both than is given, and one just inside the true gap may be missed."]}, "run_times": {"this_property": ["Our DFT code, r²SCAN single point (8 atoms, 75 k-points): 5 s on 4 vCPUs (Intel Xeon).", "Our DFT code, HSE06 single point with band energies (8 atoms, 75 k-points, bands at 1 k-point): 10 s on 16 vCPUs (AMD EPYC).", "Our DFT code, r²SCAN single point with band energies (8 atoms, 147 k-points, bands at 4 k-points): 6 s on 4 vCPUs (Intel Xeon).", "Our DFT code, r²SCAN DFPT Γ-point phonons, permittivity and Born charges with their ground state (8 atoms, 75 k-points, further k-points of its own for the field's response): 25 s on 4 vCPUs (AMD EPYC).", "pydefect, finite-size charge corrections, 15 runs: 2 to 3 s each on 4 vCPUs, summing to 34 s.", "Its runs, timed or not, include those on the perfect crystal, and the semilocal search for the defect's structures."]}}